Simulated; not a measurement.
{"formula": "VMoO2", "space_group": "Pc", "property": "band gap and magnetic moments under pressure", "method": {"name": "r²SCAN+U (U = 1 eV on V and 2.7 eV on Mo), from cells of slightly less and more volume with the shape and atoms relaxed, at 0 K", "program": "our DFT code", "known_error": "In our tests of r²SCAN on nine mostly stiff crystals without moments, the gap's dE/d ln V was on average 1.0 eV from the measured one and its dE/dP 7 meV per GPa, though a soft crystal's error per GPa can be many times that, and those tests say nothing of a magnet's slopes."}, "notes": ["The remaining notes are on the crystal's structure and ground state.", "In r²SCAN+U, our DFT code puts Mo₂O₃, of which our lists have no measured sample, 0.2 eV per Mo below a mixture of Mo and MoO₂, with the metal at its fitted energy. VASP, whose U acts on other orbitals, puts it 0.1 eV above. So the energy of a reaction in which trivalent Mo changes its valence is unsure by a few tenths of an eV per Mo, which can bear on the energy above the hull.", "The gap in r²SCAN+U may be too narrow, but a U on Mo or W can also open a gap in a crystal that is really a metal.", "r²SCAN+U can choose the wrong magnetic order, or give one to a crystal that really has none.", "With a U, an order of the d orbitals can distort a crystal far more than it really does."], "caution": "The crystal's structure or ground state is in some doubt; see the notes after the results.", "structure": {"cell": {"a": 6.547, "b": 3.053, "c": 5.258, "beta": 106.36}, "sites": [["V", "2a", 0, 0.2474, 0], ["Mo", "2a", 0.4992, 0.2992, 0.5022], ["O", "2a", 0.162, 0.2367, 0.3845], ["O", "2a", 0.837, 0.2738, 0.6134]], "relaxed_in": "r²SCAN+U (U = 1 eV on V and 2.7 eV on Mo)", "starting_structure": "a calculated one from the Alexandria database"}, "values": {"gap_slope_with_pressure_meV_per_GPa": -13.8, "gap_slope_with_log_volume_eV": 1.98, "least_direct_gap_slope_with_log_volume_eV": 2.42, "log_moment_slope_with_log_volume": 0.61, "hydrostatic_bulk_modulus_GPa": 144}, "ground_state": {"method": "r²SCAN+U", "program": "our DFT code", "energy_above_hull_meV_per_atom": 243, "band_gap_eV": 0.19, "magnetic_order": "antiferromagnetic"}, "notes_on_the_results": {"notes": ["With 1% less and more volume (steps of 0.01 in ln V), and the shape and atoms relaxed, in the same magnetic order, the pressure changes by +1.46 and −1.41 GPa, which is a bulk modulus of 144 GPa. Each 1% of volume changes a by 0.12%, b by 0.52% and c by 0.37%, and the angles too.", "The r²SCAN+U gap changes by −19 meV when squeezed and by +20 meV when stretched, so dE/d ln V is 1.98 eV and dE/dP is −13.8 meV per GPa.", "The least direct gap changes by −24 meV when squeezed and by +25 meV when stretched, so its dE/d ln V is 2.42 eV and its dE/dP is −16.9 meV per GPa.", "The integral of the spin density's size, which is 1.37 μB per atom, changes by −0.61% when squeezed and by +0.60% when stretched, so d ln m/d ln V is 0.61.", "The remaining notes are on the crystal's structure and ground state.", "The crystal's relaxation began in space group R-3m with 4 atoms in the primitive cell, and didn't keep that symmetry.", "The lowest calculated mixture of competing phases rests on the fitted energy of Mo, with which that metal's compounds are usually off by 0.1 eV for each of its atoms, and seldom by over 0.3. Alloys and other metal-rich compounds of Mo are left out in r²SCAN+U, and one of them might lower the mixture.", "A U works against bonds between atoms of Mo or W, and favours moments in their place: in our tests with r²SCAN, it removed the pairs of MoO₂'s measured structure, and took the real La₂Mo₂O₇ from 9 to 67 meV per atom above the hull. Here such atoms have moments and lie near enough to bond, so those moments, the structure and any gap may be false, and the crystal may seem more stable than it is."]}, "run_times": {"this_property": ["Our DFT code, r²SCAN+U relaxation in a fixed cell, 7 runs (16 atoms, 192 k-points, spin-polarised): from 28 s (1 step) to 79 s (5 steps) on 16 vCPUs (AMD EPYC), summing to 5.8 min.", "Our DFT code, r²SCAN+U single point with band energies, 3 runs (16 atoms, 192 k-points, bands at 183 k-points, spin-polarised): 33 to 55 s each on 16 vCPUs (AMD EPYC), summing to 2.4 min.", "Together these used 2.2 vCPU-hours."]}}